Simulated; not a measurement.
{"formula": "Ba2PtZn3Ga4", "space_group": "P-4m2", "property": "optical response and colour of a metal", "method": {"name": "r²SCAN", "program": "dft", "known_error": "In our tests on 21 metals, its reflectance near 633 nm missed the measured one by 4 percentage points in the median, but by 19 to 28 in copper, TiN and AuAl₂, and in an earlier test by 38 in VN."}, "notes": ["The spectrum is that of independent particles, without local fields or spin–orbit coupling. The free electrons' damping isn't calculated, but taken as 0.1 eV. The transitions between bands are smeared by 0.1 eV, and their lifetimes, which would smooth peaks and dips, are left out.", "A reflectance is a flat surface's at normal incidence, and the colour is that of its mirror reflection in daylight. They and ε are means over polarisations. The film is free-standing and has that mean ε, and the sunlight is AM1.5G. The sphere is far smaller than the wavelength, and a value for a range is a mean over photon energy.", "The lowest plasmon is taken as the first energy at which ε₁ rises through zero with an ε₂ under 2, or under 5 if that zero is sharp. The strongest peak of energy loss can lie far higher. Over 8 eV ε₁ often grazes zero, so the plasmon can be many eV wide, and another zero could have counted. Its energy hasn't been tested against measurement."], "structure": {"cell": {"a": 4.511, "c": 10.706}, "sites": [["Ba", "2g", 0, 0.5, 0.2463], ["Pt", "1a", 0, 0, 0], ["Zn", "1b", 0.5, 0.5, 0], ["Zn", "2g", 0, 0.5, 0.6292], ["Ga", "1c", 0.5, 0.5, 0.5], ["Ga", "1d", 0, 0, 0.5], ["Ga", "2g", 0, 0.5, 0.8863]], "relaxed_in": "r²SCAN", "starting_structure": "a calculated one from the Alexandria database"}, "values": {"unscreened_plasma_energy_of_free_electrons_eV": 4.66, "least_unscreened_plasma_energy_over_polarisations_eV": 3.15, "polarisation_of_plasmon_and_onset": "across c", "lowest_plasmon_eV": 11.13, "interband_onset_eV": null, "reflectance_percent": {"450 nm": 52, "550 nm": 58, "633 nm": 61, "650 nm": 62}, "permittivity_at_633_nm": {"ε1": -8.2, "ε2": 17}, "interband_ε2": {"0.5 eV": 58, "0.75 eV": 40, "1 eV": 27, "1.25 eV": 31, "1.5 eV": 27, "2 eV": 16, "3 eV": 9.2, "5 eV": 6.1}, "plasmonic_quality_−ε1/ε2_at_633_nm": 0.47, "colour_CIELAB": {"L*": 81, "a*": 0, "b*": 6, "C*": 6}, "sunlight_absorbed_by_an_opaque_piece_percent": 37, "daylight_through_a_10_nm_film_percent": 28, "width_of_hyperbolic_range_eV": 0.0, "absorption_of_a_small_sphere_in_water_um2_per_um3": {"400 to 700 nm": 20, "700 to 1350 nm": 5.2}, "mean_interband_ε2_from_800_to_2500_nm": 35}, "ground_state": {"method": "r²SCAN", "program": "dft", "energy_above_hull_meV_per_atom": 59, "magnetic_order": "none"}, "notes_on_the_results": {"notes": ["The free electrons' plasma energy is 4.66 eV (5.2 across c and 3.2 along c). The plasmon is given for light polarised across c, where the crystal conducts best. That polarisation's ε₁ first rises through zero at 1.18 eV, but with an ε₂ of 31 that is too damped to count as a plasmon. The lowest zero that is sharp, or has little loss, is the plasmon at 11.13 eV.", "For light polarised across c, the ε₂ of the transitions between bands is already over 1 at 0.3 eV, the lowest energy that is looked at, so no onset is given. A clear window, in which it stays under 1 just above the plasmon, is looked for only where the plasmon lies under 5 eV.", "At 633 nm, by axis, ε is −10 + 20i across c and −3.8 + 13i along c. Depending on the polarisation, it reflects 65% across c and 53% along c, a contrast of 12 points.", "The absorption of a small sphere of it in water has no strong, clear peak between 0.5 and 5 eV, but rises to 89 μm² per μm³ by 5 eV. The sphere's plasmon needs ε₁ near −3.5 and a small ε₂.", "From 2.60 eV to 4.07 eV, ε₁ is negative for one polarisation and positive for another, and that is the widest of several such stretches. But to count as hyperbolic it has to be larger in size than ε₂ in both, and no such range is 0.05 eV wide. Within that stretch it comes nearest at 3.84 eV, where ε is −3.4 + 7.9i across c and 3.2 + 11i along c."]}, "run_times": {"this_property": ["r²SCAN single point with independent-particle optics (10 atoms, 294 k-points, 147-point k-mesh for the optics, 142 bands, k·p interpolation between the k-points): 1.8 min on 4 vCPUs (AMD EPYC)."]}}